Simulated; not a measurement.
{"formula": "PbSe", "space_group": "Fm-3m", "property": "a dopant's or impurity's charge states, levels and formation energy", "of": {"defect": "Ge on Pb's site"}, "series": ["Guests on Pb's site in PbSe (Fm-3m)", "Ge on Pb's site in different crystals"], "results": {"r²SCAN+rVV10": {"method": {"name": "r²SCAN+rVV10 supercell at one k-point, searched from several starting structures in PBEsol, corrected for its size, and set against HSE06's band edges, with the energies of the states that are stable or nearly so from a larger supercell of 128 atoms at four k-points", "program": "VASP 6.6.1 for the supercells and the alignment of the band edges, and our DFT code for the host's permittivities, gap in HSE06 and competing phases, with our own scripts for the search, the relaxations and the size correction", "known_error": "As it's run here, against 16 measured levels of s and p elements on a site (12 in Si or Ge), this method was 0.09 eV off on average, or 7% of the gap (34% at worst), where guessing mid-gap is 31% off. That passed our mark. It gave no value for 2 more. For impurities of all sorts it missed our pass mark in Ge, since it lacked over a fifth of the levels and it often mistook the change from one guest to another: 29 levels were 24% of the gap off on average, and mostly too high. The tests of the method as it's run here weren't blind: the calculation, and our rules for which values count, were refined after results on those cases had been seen, though nothing was fitted to them. Formation energies were checked only for 8 interstitial 3d metals in Si, and were 0.43 eV (16%) from measured ones on average, and mostly too low.", "formation_energies": "They are VASP's, all shifted by under 0.01 eV, which is our DFT code's difference from it on single points at a charge of 0, each with its own elements. That is because VASP's PAW files here are lighter."}, "values": {"host_band_gap_in_HSE06_eV": 0.72, "stable_charges": [0], "transition_levels": [], "formation_energy_with_fermi_level_at_valence_band_top_eV": {"0": 0.4}, "formation_energy_with_fermi_level_in_mid_gap_eV": 0.4, "growth_for_these_energies": {"favours_the_defect": "most", "chemical_potentials_from_elements_at_0_K_eV": {"Ge": 0.0, "Pb": -0.84}, "in_equilibrium_with": ["elemental Ge", "solid Pb₂Ge₂Se₅ (structure by analogy)"]}}, "bader_charges": {"method": "Bader's partition of r²SCAN+rVV10's density in our DFT code, on VASP's structures and spins, in units of e. They are usually much smaller than formal charges.", "by_the_cell's_charge": {"0": {"guest": 0.73, "atom_that_it_replaces": 0.96, "nearest_neighbours": [{"element": "Se", "count": 3, "mean_charge": -0.9, "in_the_perfect_crystal": -0.96}]}}}, "second_code": {"method": "Our DFT code repeated the stable states in r²SCAN+rVV10 as single points on VASP's structures and spins, with its own PAW files and its own energies of the elements. It then searched each for a lower electronic state, with the spin free and the atoms held. The structures, the band edges, any change in a larger supercell and any hydrogen-like estimate are taken from the first calculation, so those aren't checked.", "formation_energy_from_the_elements_in_mid_gap": {"VASP_eV": 1.24, "dft_eV": 1.24, "difference_as_percent": -0.3}, "search_by_charge": {"0": "It found no state more than 0.05 eV lower."}}}, "HSE06": {"method": {"name": "HSE06 supercell at one k-point, with the atoms relaxed from where r²SCAN+rVV10 left them after a search in PBEsol, and corrected for its size, with r²SCAN+rVV10's changes of energy in a larger supercell of 128 atoms at four k-points", "program": "Our DFT code, after the semilocal runs in VASP 6.6.1, with our own scripts for the search, the relaxations and the size correction", "known_error": "As it's run here, against 18 measured levels of s and p elements on a site (13 in Si or Ge), this method was 0.08 eV off on average, or 9% of the gap (36% at worst), and mostly too high, where guessing mid-gap is 32% off. That passed our mark. For impurities of all sorts it missed our pass mark in Ge, since it lacked over a fifth of the levels and it often mistook the change from one guest to another: 30 levels were 24% of the gap off on average, and mostly too high. The tests of the method as it's run here weren't blind: the calculation, and our rules for which values count, were refined after results on those cases had been seen, though nothing was fitted to them."}, "values": {"host_band_gap_eV": 0.72, "stable_charges": [0], "transition_levels": []}}, "DD-RSH-CAM": {"method": {"name": "DD-RSH-CAM supercell at one k-point, with the atoms relaxed from where r²SCAN+rVV10 left them after a search in PBEsol, and corrected for its size, with r²SCAN+rVV10's changes of energy in a larger supercell of 128 atoms at four k-points", "program": "Our DFT code, after the semilocal runs in VASP 6.6.1, with our own scripts for the search, the relaxations and the size correction", "known_error": "As it's run here, against 16 measured levels of s and p elements on a site (13 in Si or Ge), this method was 0.10 eV off on average, or 10% of the gap (42% at worst), and mostly too high, where guessing mid-gap is 31% off. That passed our mark. It gave no value for 2 more. For impurities of all sorts it missed our pass mark in Ge, since it lacked over a fifth of the levels and it often mistook the change from one guest to another: 30 levels were 23% of the gap off on average, and mostly too high. The tests of the method as it's run here weren't blind: the calculation, and our rules for which values count, were refined after results on those cases had been seen, though nothing was fitted to them."}, "values": {"host_band_gap_eV": 0.54, "stable_charges": [0], "transition_levels": []}}}, "agreement": "The functionals r²SCAN+rVV10, HSE06 and DD-RSH-CAM agree that this defect stays neutral, with no donor or acceptor level. These results aren't independent: the hybrids start from r²SCAN+rVV10's structures and spins, or from each other's, and try no other charge, and r²SCAN+rVV10 takes HSE06's band edges.", "formation_energy_from_the_elements_in_mid_gap": {"about": "The guest comes from its element at 0 K, and any atom that it replaces returns to its own, so no compound limits their chemical potentials. The Fermi level is in the middle of HSE06's gap, and each method has its own lowest charge there. The elements have r²SCAN's structures and magnetic orders in each method, but for weak moments and moves worth under 0.05 eV, and any change that r²SCAN found in a larger supercell is added in each. Unless it's noted otherwise, the r²SCAN and rev-vdW-DF2 values are VASP's, shifted by our DFT code's difference from it on single points in r²SCAN. The HSE06 value comes from the same code and supercells as its levels, with no dispersion forces. The rev-vdW-DF2 value comes from single points in VASP on r²SCAN's structures and spins, at each charge within 0.5 eV of the lowest in r²SCAN. HSE06's and rev-vdW-DF2's formation energies haven't been checked against measurements.", "r²SCAN+rVV10": {"program": "VASP, shifted towards our DFT code", "charge": 0, "energy_eV": 1.24}, "HSE06": {"program": "our DFT code", "charge": 0, "energy_eV": 1.03, "by_charge_with_fermi_level_at_valence_band_top_eV": {"0": 1.03}}, "rev-vdW-DF2": {"program": "VASP, shifted towards our DFT code", "charge": 0, "energy_eV": 0.81}, "agreement": {"on_the_sign": "they agree", "spread_eV": 0.43, "spread_as_percent_of_the_mean_size": 42}}, "explaining_quantities": {"about": "These are for the first supercell, and the charges that came out stable, except those whose energy is only an estimate. Each functional relaxes from the last one's structure, and stops once it's predicted to gain under 8 meV more (16 in r²SCAN, after its first step), so distances may be a few hundredths of an Å off its own minimum, or still the last one's. One k-point can split bonds that should be equal, by as much as 6% for a soft centre in a narrow gap, and so a splitting of that size doesn't show a real distortion. A guest's move off its site may be false too. Orbitals are Kohn–Sham ones at the supercell's one k-point, which misses the band edges, and count from that functional's own valence-band top with no correction for the cell's charge, so they aren't transition levels. The nearest atoms needn't all be bonded.", "host_band_edges_on_r²SCAN+rVV10's_structure_with_the_mean_potentials_aligned": {"r²SCAN+rVV10": {"valence_band_top_eV": 0.0, "conduction_band_bottom_eV": 0.57}, "HSE06": {"valence_band_top_eV": -0.12, "conduction_band_bottom_eV": 0.6}}, "host_static_permittivity_in_r²SCAN_principal_values": [215.4, 215.4, 215.4], "r²SCAN+rVV10": {"moments_and_shares": "within VASP's atomic spheres", "nearest_atoms_of_the_replaced_atom_Å": {"Se": [3.07, 3.07, 3.07, 3.07, 3.07, 3.07]}, "by_charge": {"0": {"no_atom_moved_in_this_functional": true, "nearest_atoms_Å": {"Se": [2.62, 2.65, 2.69, 3.21, 3.35, 3.39]}, "guest_off_its_site_Å": 0.32, "largest_move_of_a_host_atom_Å": 0.29, "the_cell's_moment_μB": 0, "highest_filled_orbital": {"eV": -0.38, "percent_on_the_guest": 4}, "lowest_empty_orbital": {"eV": 0.94, "percent_on_the_guest": 4}}}}, "HSE06": {"moments_and_shares": "Hirshfeld's and Voronoi's, in our DFT code", "nearest_atoms_of_the_replaced_atom_Å": {"Se": [3.07, 3.07, 3.07, 3.07, 3.07, 3.07]}, "by_charge": {"0": {"nearest_atoms_Å": {"Se": [2.61, 2.62, 2.68, 3.23, 3.35, 3.37]}, "guest_off_its_site_Å": 0.31, "largest_move_of_a_host_atom_Å": 0.3, "the_cell's_moment_μB": 0, "highest_filled_orbital": {"eV": -0.43, "percent_on_the_guest": 3}, "lowest_empty_orbital": {"eV": 1.12, "percent_on_the_guest": 3}}}}, "DD-RSH-CAM": {"moments_and_shares": "Hirshfeld's and Voronoi's, in our DFT code", "nearest_atoms_of_the_replaced_atom_Å": {"Se": [3.07, 3.07, 3.07, 3.07, 3.07, 3.07]}, "by_charge": {"0": {"nearest_atoms_Å": {"Se": [2.62, 2.62, 2.69, 3.21, 3.34, 3.36]}, "guest_off_its_site_Å": 0.31, "largest_move_of_a_host_atom_Å": 0.3, "the_cell's_moment_μB": 0, "highest_filled_orbital": {"eV": -0.46, "percent_on_the_guest": 3}, "lowest_empty_orbital": {"eV": 0.94, "percent_on_the_guest": 3}}}}}, "structure": {"host": {"relaxed_in": "r²SCAN+rVV10", "relaxed_by": "our DFT code", "cell": {"a": 6.141}, "sites": [["Pb", "4a", 0, 0, 0], ["Se", "4b", 0.5, 0.5, 0.5]], "starting_structure": "a measured one from the Crystallography Open Database"}, "defect_in_r²SCAN+rVV10": {"supercell_vectors_Å": [[9.211, 0.0, -9.211], [0.0, 9.211, -9.211], [9.211, 9.211, 0.0]], "the_16_nearest_atoms_from_the_guest_by_charge_Å": {"0": [["Se", -0.22, -0.1, 2.61], ["Se", 2.63, -0.11, -0.24], ["Se", -0.24, 2.67, -0.26], ["Se", -0.25, -3.19, -0.27], ["Se", -3.33, -0.13, -0.26], ["Se", -0.23, -0.13, -3.38], ["Pb", 2.96, -0.1, 2.92], ["Pb", -0.13, 3.0, 2.89], ["Pb", 2.93, 2.99, -0.18], ["Pb", -0.14, -3.18, 2.87], ["Pb", -3.18, -0.11, 2.88], ["Pb", 2.91, -3.17, -0.18], ["Pb", 2.91, -0.11, -3.21], ["Pb", -3.19, 2.94, -0.18], ["Pb", -0.15, 2.93, -3.24], ["Pb", -3.19, -3.16, -0.18]]}}}, "notes": {"on all the methods": ["Charges from +2 to −2 were calculated, in a supercell of 54 atoms whose images lie 13.0 Å apart. There, at one mean-value k-point, away from Γ, VASP relaxed 20 defect structures with PBEsol, and then, with r²SCAN+rVV10, the best at each charge that the defect held. A relaxation stops, often at its first step in the second functional, once it is predicted to gain under 4 meV more in the first or 8 meV in the second (16 after its first step), and that gain is counted. One that runs out of steps may have up to 50 meV left. The size correction (after Kumagai and Oba) uses a static permittivity of over 200. Of the structures in PBEsol, 4 began from random distortions, at a charge of 0. Where PBEsol left other forms near the best there, the lowest few were relaxed in r²SCAN+rVV10 too. That stage found no clearly lower state that is counted. Since the first supercell's size can decide between close structures, one more of them, at a charge of 0, was relaxed in r²SCAN+rVV10 in a larger one too. No clearly lower state came of that.", "An electron that might trap itself beside it wasn't sought.", "Only the nearest neighbours are listed, so longer bonds may be left out.", "Every value leaves out spin–orbit coupling, which in r²SCAN+rVV10 narrows the host's gap by 0.54 eV (95%).", "The host was relaxed with its symmetry kept. On a coarser k-mesh that both codes took, VASP's gap with the supercell's PAW files differs from our DFT code's in HSE06 by +0.020 eV (+2.7%), and in DD-RSH-CAM by +0.061 eV (+11.4%). The conduction-band bottom is set by our DFT code's gap, so depths below it from VASP's cells would change by as much against VASP's own.", "DD-RSH-CAM's share of exact exchange comes from the electronic permittivity in r²SCAN, and wasn't made self-consistent. Fitted to the screening in the random-phase approximation on r²SCAN's bands, its inverse range is 1.19 Å⁻¹.", "Spin–orbit coupling closes the host's gap in r²SCAN, or nearly does, and may invert its bands, so that gap's change may understate how far the edges move.", "The search can still miss a lower structure. In 91 settled defects of a random sample, twelve further random starting structures at each charge that they held lowered the least energy at some Fermi level by over 0.1 eV in 11, in r²SCAN's first supercell. The median of those falls was 0.4 eV (17% of the gap), and the largest 1.9 eV. Counting unstable charges too, 27 of 424 states fell by over 0.1 eV. This record's values include no such further random structures.", "To scale any error here, 0.1 eV is 14% of this crystal's gap in HSE06. The tests and other runs of ours that the methods' notes cite mostly used earlier builds of the programs."], "on r²SCAN+rVV10": ["Aligned by the mean electrostatic potential, HSE06's valence-band top lies 0.12 eV below r²SCAN+rVV10's, and its conduction-band bottom 0.03 eV above r²SCAN+rVV10's, whose gap is 0.57 eV with the supercell's settings. Unless it is said below, a deep level stays put while those edges move, so its depth changes by that edge's shift.", "With r²SCAN+rVV10, VASP also relaxed the states that are stable or nearly so in a larger supercell, of 128 atoms whose images lie 17.4 Å apart, and corrected them likewise. That changed their energies by +0.16 eV at 0. In that cell they and the perfect crystal were last relaxed with four k-points in place of one, which by itself changed their energies by up to 0.01 eV. The results include those changes, while the structures are the first cell's. Any other charge takes the change of the nearest one that was repeated. Counting from the valence-band top, the first cell alone gave no level in the gap. A still larger cell might move the formation energy by up to as much again, either way.", "The defect is neutral at every Fermi level, with no level in the gap.", "At a charge of 0, it has 4 Se at 2.62 to 3.21 Å, where Pb had 6 Se at 3.07 Å (of which 2 Se are now 3.35 to 3.39 Å away), and lies 0.3 Å off the site.", "With the Fermi level at the valence-band top, the formation energy is 2.00 eV at a charge of +2. By these runs that charge is never stable, and in a larger cell the defect may not keep it.", "The chemical potentials rest on energies at 0 K in r²SCAN+rVV10, by our DFT code, of the elements, the host and any competing phases, each relaxed within its symmetry and searched for lower magnetic states in small cells. Those phases were picked from lists of known and predicted crystals by earlier calculations and learned potentials' estimates, so one may have been missed. Unmeasured cells that seem to be only the host with a little of the guest weren't counted.", "The potentials depend on a compound of which our lists have no measured structure. If it isn't really so stable, the defect would usually cost less."], "on HSE06": ["Our DFT code then relaxed the perfect cell and two of the defect's structures in HSE06, on the same lattice but without dispersion forces. The perfect cell's atoms hardly moved. The valence-band top is the perfect cell's highest level, moved by HSE06's step from its k-point to the true top, and the gap of 0.7 eV is HSE06's by our DFT code.", "At each structure's end our DFT code searched for a lower electronic state, with the net spin free. The atoms were held in that search, so it can miss a state that is lower only once they have moved. For the states that count it found none more than 0.03 eV lower.", "With r²SCAN+rVV10, VASP also relaxed the states that are stable or nearly so in a larger supercell, of 128 atoms whose images lie 17.4 Å apart, and corrected them likewise. That changed their energies by +0.16 eV at 0. In that cell they and the perfect crystal were last relaxed with four k-points in place of one, which by itself changed their energies by up to 0.01 eV. HSE06 wasn't run in that cell, and its energies at those charges are given the same changes. Any other charge takes the change of the nearest one that was repeated.", "The defect is neutral at every Fermi level, with no level found in the gap. No positive state was found to be stable in the gap. No negative state was found to be stable in the gap.", "Counting from the valence-band top, the study from r²SCAN+rVV10's energies, in the same gap, has no level in the gap.", "At a charge of 0, it has 4 Se at 2.61 to 3.23 Å, where Pb had 6 Se at 3.07 Å (of which 2 Se are now 3.36 Å away), and lies 0.3 Å off the site.", "The defect's own relaxation in HSE06 gained 0.03 eV at +2 and 0.01 eV at 0."], "on DD-RSH-CAM": ["Our DFT code then relaxed the perfect cell and two of the defect's structures in DD-RSH-CAM, on the same lattice but without dispersion forces. The perfect cell's atoms hardly moved. The valence-band top is the perfect cell's highest level, moved by DD-RSH-CAM's step from its k-point to the true top, and the gap of 0.5 eV is DD-RSH-CAM's by our DFT code. DD-RSH-CAM's share of exact exchange falls from 100% at short range to 6% at long range, which is the inverse of the crystal's electronic permittivity, and is half way between at 0.4 Å.", "At each structure's end our DFT code searched for a lower electronic state, with the net spin free. The atoms were held in that search, so it can miss a state that is lower only once they have moved. For the states that count it found none more than 0.03 eV lower.", "With r²SCAN+rVV10, VASP also relaxed the states that are stable or nearly so in a larger supercell, of 128 atoms whose images lie 17.4 Å apart, and corrected them likewise. That changed their energies by +0.16 eV at 0. In that cell they and the perfect crystal were last relaxed with four k-points in place of one, which by itself changed their energies by up to 0.01 eV. DD-RSH-CAM wasn't run in that cell, and its energies at those charges are given the same changes. Any other charge takes the change of the nearest one that was repeated.", "The defect is neutral at every Fermi level, with no level found in the gap. No positive state was found to be stable in the gap. No negative state was found to be stable in the gap.", "Counting from the valence-band top, the study from r²SCAN+rVV10's energies, in HSE06's gap of 0.7 eV, has no level in the gap.", "At a charge of 0, it has 4 Se at 2.62 to 3.21 Å, where Pb had 6 Se at 3.07 Å (of which 2 Se are now 3.35 Å away), and lies 0.3 Å off the site.", "The defect's own relaxation in DD-RSH-CAM gained 0.01 eV at +2 and 0.01 eV at 0."]}, "run_times": ["HSE06 single point, with a search for lower states, in our DFT code (54 atoms): 208 s on 8 vCPUs (AMD EPYC).", "HSE06 relaxation, with a search for lower states, in our DFT code, 3 runs (54 atoms): 107 to 603 s each on 8 vCPUs (AMD EPYC, Intel Xeon).", "HSE06 band edges of the host in our DFT code (2 atoms): 6 s on 16 vCPUs (AMD EPYC).", "DD-RSH-CAM single point, with a search for lower states, in our DFT code (54 atoms): 393 s on 8 vCPUs (AMD EPYC).", "DD-RSH-CAM relaxation, with a search for lower states, in our DFT code, 3 runs (54 atoms): 129 to 1,302 s each on 8 vCPUs (AMD EPYC, Intel Xeon).", "DD-RSH-CAM band edges of the host in our DFT code (2 atoms): 6 s on 16 vCPUs (AMD EPYC).", "HSE06 single point of a reference in our DFT code, 2 runs (1 to 2 atoms): 15 to 16 s each on 8 vCPUs (AMD EPYC).", "r²SCAN+rVV10 single point, with a search for lower states, in our DFT code, 2 runs (54 atoms): 60 to 198 s each on 8 vCPUs (AMD EPYC, Intel Xeon).", "r²SCAN+rVV10 single point of a reference in our DFT code, 2 runs (1 to 2 atoms): 3 to 4 s each on 8 vCPUs (AMD EPYC)."]}